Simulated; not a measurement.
{"series": "Single impacts of Ar on bare amorphous InGaZnO₄, along the normal, aimed at point 2 of an evenly scattered sequence", "what_changes": "the impact's energy", "about": "These values are gathered from the members' own records, and the series may have further members that aren't given here. A pair of members is compared in the methods that have both. The methods disagree on it if two put it in opposite orders, each by more than any stated margin, and it's otherwise too close to tell if one is within that margin. Signs are counted likewise. A percentage is null where the mean size is within the margin. Agreement between methods doesn't show that they're right.", "quantities": [{"quantity": "the projectile's greatest depth beneath the host's highest atom, in Å", "methods_and_checks": ["Each value is from one trajectory of a neutral atom into a slab at rest, by Born–Oppenheimer dynamics in VASP in the functional that is named. It hasn't been checked against measurements."], "members": [{"member": "25 eV", "r²SCAN": 5.67}, {"member": "50 eV", "note": "In r²SCAN it was still inside the slab, and might yet have gone deeper. The run in r²SCAN was stopped early, at 260 fs. Its own record lists a doubt.", "r²SCAN": 7.47}]}, {"quantity": "the greatest kinetic energy of any of the slab's atoms, in eV", "methods_and_checks": ["Each value is from one trajectory of a neutral atom into a slab at rest, by Born–Oppenheimer dynamics in VASP in the functional that is named. It hasn't been checked against measurements."], "members": [{"member": "25 eV", "r²SCAN": 4.3}, {"member": "50 eV", "note": "The run in r²SCAN was stopped early, at 260 fs. Its own record lists a doubt.", "r²SCAN": 8.92}]}, {"quantity": "the potential energy at the step with the greatest force on the projectile, in eV", "methods_and_checks": ["Single points in VASP on structures from one r²SCAN trajectory for each member, counted from the slab at rest and the projectile far away. All the methods share those structures, and what an impact leaves is partly chance, so their agreement doesn't make a jump between members a trend. No such energy has been checked against a measurement."], "members": [{"member": "25 eV", "r²SCAN": 5.12, "r²SCAN+rVV10": 4.93, "PBEsol": 4.83, "RPBE": 5.9}, {"member": "50 eV", "note": "The run in r²SCAN was stopped early, at 260 fs. Its own record lists a doubt.", "r²SCAN": 24.17, "r²SCAN+rVV10": 23.81, "PBEsol": 22.63, "RPBE": 24.57}], "agreement": {"margin": 0.2, "all methods": {"on_each_member's_sign": {"agree": 2, "disagree": 0}, "on_each_pair's_order": {"agree": 1, "disagree": 0}}, "r²SCAN+rVV10 against r²SCAN": {"on_each_member's_sign": {"agree": 2, "disagree": 0}, "on_each_pair's_order": {"agree": 1, "disagree": 0}, "mean_difference": -0.275, "mean_absolute_difference_as_percent_of_the_mean_size": 1.9, "mean_absolute_difference_in_changes_between_members_as_percent_of_their_mean_size": 0.9}, "PBEsol against r²SCAN": {"on_each_member's_sign": {"agree": 2, "disagree": 0}, "on_each_pair's_order": {"agree": 1, "disagree": 0}, "mean_difference": -0.915, "mean_absolute_difference_as_percent_of_the_mean_size": 6.2, "mean_absolute_difference_in_changes_between_members_as_percent_of_their_mean_size": 6.6}, "RPBE against r²SCAN": {"on_each_member's_sign": {"agree": 2, "disagree": 0}, "on_each_pair's_order": {"agree": 1, "disagree": 0}, "mean_difference": 0.59, "mean_absolute_difference_as_percent_of_the_mean_size": 4.0, "mean_absolute_difference_in_changes_between_members_as_percent_of_their_mean_size": 2.0}}}]}